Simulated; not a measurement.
{"series": "Ni in the voids of amorphous W–N", "what_changes": "the share of N", "about": "These values are gathered from the members' own records, and the series may have further members that aren't given here. A pair of members is compared in the methods that have both. The methods disagree on it if two put it in opposite orders, each by more than any stated margin, and it's otherwise too close to tell if one is within that margin. Signs are counted likewise. A percentage is null where the mean size is within the margin. Agreement between methods doesn't show that they're right.", "quantities": [{"quantity": "the mean solution energy of an extra atom that was put into a void, against its element, in eV", "methods_and_checks": ["Plane-wave PAW DFT, on paths that a learned potential proposed, in cells of 100 to 120 atoms that learned potentials quenched. The other methods are single points on them, and PBEsol's and RPBE's are scaled to their own volumes. This missed its check. It rests on three loose measurements of Cu's activation energy, with a mark of 25% on average. The last probably includes the energy of solution, and our mean top over the element is 58% under it. We found no value that we could use for amorphous Ta–N, Ta–Si–N, Ti–Si–N, W–N or a carbide. In 32 scored cases in metallic glasses the same barrier was on average 53% off, and too low in all. So these single hops' barriers and rates shouldn't be taken for those of long-range diffusion. No solution energy was checked. Sites differ, so in nitrides and carbides a case's mean solution energy has a standard error of about 0.24 eV (34% of its typical size), and its mean barrier one of 0.23 eV (18%). In other hosts those are 0.16 eV (26%) and 0.18 eV (16%)."]}, {"quantity": "the mean barrier of the lowest single hop that was found from where it came to rest, in eV", "methods_and_checks": ["Plane-wave PAW DFT, on paths that a learned potential proposed, in cells of 100 to 120 atoms that learned potentials quenched. The other methods are single points on them, and PBEsol's and RPBE's are scaled to their own volumes. This missed its check. It rests on three loose measurements of Cu's activation energy, with a mark of 25% on average. The last probably includes the energy of solution, and our mean top over the element is 58% under it. We found no value that we could use for amorphous Ta–N, Ta–Si–N, Ti–Si–N, W–N or a carbide. In 32 scored cases in metallic glasses the same barrier was on average 53% off, and too low in all. So these single hops' barriers and rates shouldn't be taken for those of long-range diffusion. No solution energy was checked. Sites differ, so in nitrides and carbides a case's mean solution energy has a standard error of about 0.24 eV (34% of its typical size), and its mean barrier one of 0.23 eV (18%). In other hosts those are 0.16 eV (26%) and 0.18 eV (16%)."], "members": [{"member": "amorphous W₄N"}, {"member": "amorphous W₂N"}, {"member": "amorphous WN"}]}, {"quantity": "the mean energy at that hop's top, against the guest's element, in eV", "methods_and_checks": ["Plane-wave PAW DFT, on paths that a learned potential proposed, in cells of 100 to 120 atoms that learned potentials quenched. The other methods are single points on them, and PBEsol's and RPBE's are scaled to their own volumes. This missed its check. It rests on three loose measurements of Cu's activation energy, with a mark of 25% on average. The last probably includes the energy of solution, and our mean top over the element is 58% under it. We found no value that we could use for amorphous Ta–N, Ta–Si–N, Ti–Si–N, W–N or a carbide. In 32 scored cases in metallic glasses the same barrier was on average 53% off, and too low in all. So these single hops' barriers and rates shouldn't be taken for those of long-range diffusion. No solution energy was checked. Sites differ, so in nitrides and carbides a case's mean solution energy has a standard error of about 0.24 eV (34% of its typical size), and its mean barrier one of 0.23 eV (18%). In other hosts those are 0.16 eV (26%) and 0.18 eV (16%)."], "members": [{"member": "amorphous W₄N"}, {"member": "amorphous W₂N"}, {"member": "amorphous WN"}]}]}